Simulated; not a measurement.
{"formula": "Sr2AuGa7", "space_group": "P4mm", "property": "optical response and colour of a metal", "method": {"name": "r²SCAN", "program": "dft", "known_error": "In our tests on 21 metals, its reflectance near 633 nm missed the measured one by 4 percentage points in the median, but by 19 to 28 in copper, TiN and AuAl₂, and in an earlier test by 38 in VN."}, "notes": ["The spectrum is that of independent particles, without local fields or spin–orbit coupling. The free electrons' damping isn't calculated, but taken as 0.1 eV. The transitions between bands are smeared by 0.1 eV, and their lifetimes, which would smooth peaks and dips, are left out.", "A reflectance is a flat surface's at normal incidence, and the colour is that of its mirror reflection in daylight. They and ε are means over polarisations. The film is free-standing and has that mean ε, and the sunlight is AM1.5G. The sphere is far smaller than the wavelength, and a value for a range is a mean over photon energy.", "The lowest plasmon is taken as the first energy at which ε₁ rises through zero with an ε₂ under 2, or under 5 if that zero is sharp. The strongest peak of energy loss can lie far higher. Over 8 eV ε₁ often grazes zero, so the plasmon can be many eV wide, and another zero could have counted. Its energy hasn't been tested against measurement."], "values": {"unscreened_plasma_energy_of_free_electrons_eV": 4.87, "least_unscreened_plasma_energy_over_polarisations_eV": 3.41, "polarisation_of_plasmon_and_onset": "across c", "lowest_plasmon_eV": 13.27, "interband_onset_eV": null, "reflectance_percent": {"450 nm": 58, "550 nm": 58, "633 nm": 61, "650 nm": 60}, "permittivity_at_633_nm": {"ε1": -3.1, "ε2": 24}, "interband_ε2": {"0.5 eV": 58, "0.75 eV": 30, "1 eV": 24, "1.25 eV": 18, "1.5 eV": 21, "2 eV": 23, "3 eV": 17, "5 eV": 5.5}, "plasmonic_quality_−ε1/ε2_at_633_nm": 0.13, "colour_CIELAB": {"L*": 81, "a*": 2, "b*": 0, "C*": 2}, "sunlight_absorbed_by_an_opaque_piece_percent": 37, "daylight_through_a_10_nm_film_percent": 20, "width_of_hyperbolic_range_eV": 0.0, "absorption_of_a_small_sphere_in_water_um2_per_um3": {"400 to 700 nm": 13, "700 to 1350 nm": 5.5}, "mean_interband_ε2_from_800_to_2500_nm": 26}, "structure": {"cell": {"a": 4.364, "c": 11.019}, "sites": [["Sr", "1a", 0, 0, 0], ["Sr", "1b", 0.5, 0.5, 0.5017], ["Au", "1a", 0, 0, 0.3814], ["Ga", "1a", 0, 0, 0.6148], ["Ga", "1b", 0.5, 0.5, 0.113], ["Ga", "1b", 0.5, 0.5, 0.8831], ["Ga", "2c", 0.5, 0, 0.2485], ["Ga", "2c", 0.5, 0, 0.7507]], "relaxed_in": "r²SCAN", "starting_structure": "a guess, made by putting other elements into another crystal's structure, and relaxing or resizing it with learned potentials"}, "ground_state": {"method": "r²SCAN", "program": "dft", "energy_above_hull_meV_per_atom": 1, "magnetic_order": "none"}, "notes_on_the_results": {"notes": ["The free electrons' plasma energy is 4.87 eV (5.5 across c and 3.4 along c). The plasmon is given for light polarised across c, where the crystal conducts best. With the transitions between bands, the lowest plasmon lies at 13.27 eV, where that polarisation's ε₁ rises through zero and ε₂, with the free electrons' part, is 0.33.", "Up to 8 eV, the mean ε₂ of the transitions between bands has a local peak of 26 at 1.8 eV. For light polarised across c, the ε₂ of the transitions between bands is already over 1 at 0.3 eV, the lowest energy that is looked at, so no onset is given. A clear window, in which it stays under 1 just above the plasmon, is looked for only where the plasmon lies under 5 eV.", "At 633 nm, by axis, ε is −8.6 + 24i across c and 7.8 + 26i along c. Depending on the polarisation, it reflects 64% across c and 54% along c, a contrast of 10 points.", "Between 0.5 and 5 eV, a small sphere of it in water absorbs with its most prominent peak at 1.32 eV, where its cross-section for each volume is 7.3 μm² per μm³ and ε is 2.0 + 14i for the polarisation that absorbs most. By 5 eV that cross-section has risen further, to 93. The sphere's plasmon needs ε₁ near −3.5 and a small ε₂.", "From 1.29 eV to 2.59 eV, ε₁ is negative for one polarisation and positive for another. But to count as hyperbolic it has to be larger in size than ε₂ in both, and no such range is 0.05 eV wide. Within that stretch it comes nearest at 1.92 eV, where ε is −8.4 + 24i across c and 8.8 + 26i along c."]}, "run_times": {"this_property": ["r²SCAN single point with independent-particle optics (10 atoms, 294 k-points, 70 empty bands, k·p interpolation between the k-points): 35 min on 4 vCPUs (AMD EPYC)."]}}